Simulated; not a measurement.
{"formula": "HfS2", "space_group": "P-3m1", "property": "a dopant's or impurity's charge states, levels and formation energy", "of": {"defect": "Sn on Hf's site"}, "series": ["Guests on Hf's site in HfS2 (P-3m1)", "Sn on Hf's site in different crystals"], "results": {"r²SCAN+rVV10": {"method": {"name": "r²SCAN+rVV10 supercell at one k-point, searched from several starting structures in PBEsol, corrected for its size, and set against HSE06's band edges, with the energies of the states that are stable or nearly so from a larger supercell of 108 atoms at four k-points", "program": "VASP 6.6.1 for the supercells and the alignment of the band edges, and our DFT code for the host's permittivities, gap in HSE06 and competing phases, with our own scripts for the search, the relaxations and the size correction", "known_error": "As it's run here, against 16 measured levels of s and p elements on a site (12 in Si or Ge), this method was 0.09 eV off on average, or 7% of the gap (34% at worst), where guessing mid-gap is 31% off. That passed our mark. It gave no value for 2 more. The tests of the method as it's run here weren't blind: the calculation, and our rules for which values count, were refined after results on those cases had been seen, though nothing was fitted to them. Formation energies were checked only for 8 interstitial 3d metals in Si, and were 0.43 eV (16%) from measured ones on average, and mostly too low.", "formation_energies": "They are VASP's, all lowered by 0.08 eV, which is our DFT code's difference from it on single points at a charge of 0, each with its own elements. That is because VASP's PAW files here are lighter."}, "values": {"host_band_gap_in_HSE06_eV": 1.85, "stable_charges": [0, -1, -2], "transition_levels": [{"charges": "0/-1", "above_valence_band_eV": 1.51, "below_conduction_band_eV": 0.35}, {"charges": "-1/-2", "above_valence_band_eV": 1.64, "below_conduction_band_eV": 0.22}], "formation_energy_with_fermi_level_at_valence_band_top_eV": {"0": 0.51, "-1": 2.02, "-2": 3.65}, "formation_energy_with_fermi_level_in_mid_gap_eV": 0.51, "growth_for_these_energies": {"favours_the_defect": "most", "chemical_potentials_from_elements_at_0_K_eV": {"Sn": -0.52, "Hf": -4.37}, "in_equilibrium_with": ["solid SnS₂ from the Materials Project"]}, "unpaired_electrons": {"0": 0, "-1": 1, "-2": 0}, "capture_of_a_carrier": {"check_of_the_relaxation_energy": {"method": "r²SCAN+rVV10 in VASP, on its own structures, corrected for each cell's size", "in_the_first_supercell_at_one_k_point_eV": 0.3, "in_108_atoms_with_four_k_points_eV": 0.27}, "charge_before": -1, "captures": "hole", "zero_phonon_line_eV": 1.51, "relaxation_energy_eV": 0.3, "mean_phonon_energy_meV": 34, "huang_rhys_factor": 8.8, "classical_barrier_to_nonradiative_capture_eV": 1.24, "emission_peak_if_radiative_eV": 1.21, "emission_width_at_300_K_eV": 0.31}}, "bader_charges": {"method": "Bader's partition of r²SCAN+rVV10's density in our DFT code, on VASP's structures and spins, in units of e. They are usually much smaller than formal charges.", "by_the_cell's_charge": {"0": {"guest": 1.73, "atom_that_it_replaces": 2.25, "nearest_neighbours": [{"element": "S", "count": 6, "mean_charge": -1.04, "in_the_perfect_crystal": -1.12}]}, "−1": {"guest": 1.52, "atom_that_it_replaces": 2.25, "nearest_neighbours": [{"element": "S", "count": 6, "mean_charge": -1.07, "in_the_perfect_crystal": -1.12}]}, "−2": {"guest": 1.37, "atom_that_it_replaces": 2.25, "nearest_neighbours": [{"element": "S", "count": 6, "mean_charge": -1.08, "in_the_perfect_crystal": -1.12}]}}}, "second_code": {"method": "Our DFT code repeated the stable states in r²SCAN+rVV10 as single points on VASP's structures and spins, with its own PAW files and its own energies of the elements. It then searched each for a lower electronic state, with the spin free and the atoms held. The structures, the band edges, any change in a larger supercell and any hydrogen-like estimate are taken from the first calculation, so those aren't checked.", "levels_above_valence_band": {"(0/−1)": {"VASP_eV": 1.51, "dft_eV": 1.49, "difference_as_percent_of_the_gap": -1.0}, "(−1/−2)": {"VASP_eV": 1.64, "dft_eV": 1.62, "difference_as_percent_of_the_gap": -1.0}}, "formation_energy_from_the_elements_in_mid_gap": {"VASP_eV": 4.44, "dft_eV": 4.36, "difference_as_percent": -1.9}, "search_by_charge": {"0": "It found no state more than 0.05 eV lower.", "−1": "It found no state more than 0.05 eV lower.", "−2": "It found no state more than 0.05 eV lower."}}, "g0w0": {"method": "Our DFT code ran G₀W₀ from r²SCAN, without spin–orbit coupling, on the host's own cell, with a k-mesh of 5×5×3, and on the defect's closed shells, with the supercell's 54 sites and one k-point. A closed shell's quasiparticle gives the level with the atoms held, and our own code corrects that for the cell's size, taking its charge as a point. VASP's energy of the relaxation that follows is added where an electron leaves, and subtracted where one arrives. A level that takes several electrons at once is the mean of its steps. These levels weren't converged in the cell's size or checked against measurements, and a d or f level can depend strongly on the functional from which G₀W₀ starts.", "host's_gap_eV": 2.16, "levels": {"(0/−1)": {"r²SCAN+rVV10's_level_as_percent_of_HSE06's_gap": 81, "G₀W₀'s_level_above_its_valence_band_eV": 1.65, "as_percent_of_its_gap": 77, "steps": [{"from_charge": 0, "to_charge": -1, "G₀W₀'s_level_with_the_atoms_held_eV": 1.98, "r²SCAN+rVV10's_relaxation_energy_eV": 0.26, "change_in_a_larger_supercell_eV": -0.07}]}}}}, "HSE06": {"method": {"name": "HSE06 supercell at one k-point, with the atoms relaxed from where r²SCAN+rVV10 left them after a search in PBEsol, and corrected for its size, with r²SCAN+rVV10's changes of energy in a larger supercell of 108 atoms at four k-points", "program": "Our DFT code, after the semilocal runs in VASP 6.6.1, with our own scripts for the search, the relaxations and the size correction", "known_error": "As it's run here, against 18 measured levels of s and p elements on a site (13 in Si or Ge), this method was 0.08 eV off on average, or 9% of the gap (36% at worst), and mostly too high, where guessing mid-gap is 32% off. That passed our mark. The tests of the method as it's run here weren't blind: the calculation, and our rules for which values count, were refined after results on those cases had been seen, though nothing was fitted to them."}, "values": {"host_band_gap_eV": 1.86, "stable_charges": [0, -1], "transition_levels": [{"charges": "0/-1", "above_valence_band_eV": 1.59, "below_conduction_band_eV": 0.28}], "capture_of_a_carrier": {"check_of_the_relaxation_energy": {"method": "r²SCAN+rVV10 in VASP, on its own structures, corrected for each cell's size", "in_the_first_supercell_at_one_k_point_eV": 0.3, "in_108_atoms_with_four_k_points_eV": 0.27}, "charge_before": -1, "captures": "hole", "zero_phonon_line_eV": 1.59, "relaxation_energy_eV": 0.33, "mean_phonon_energy_meV": 35, "huang_rhys_factor": 9.4, "classical_barrier_to_nonradiative_capture_eV": 1.21, "emission_peak_if_radiative_eV": 1.26, "emission_width_at_300_K_eV": 0.33}}}, "DD-RSH-CAM": {"method": {"name": "DD-RSH-CAM supercell at one k-point, with the atoms relaxed from where r²SCAN+rVV10 left them after a search in PBEsol, and corrected for its size, with r²SCAN+rVV10's changes of energy in a larger supercell of 108 atoms at four k-points", "program": "Our DFT code, after the semilocal runs in VASP 6.6.1, with our own scripts for the search, the relaxations and the size correction", "known_error": "As it's run here, against 16 measured levels of s and p elements on a site (13 in Si or Ge), this method was 0.10 eV off on average, or 10% of the gap (42% at worst), and mostly too high, where guessing mid-gap is 31% off. That passed our mark. It gave no value for 2 more. The tests of the method as it's run here weren't blind: the calculation, and our rules for which values count, were refined after results on those cases had been seen, though nothing was fitted to them."}, "values": {"host_band_gap_eV": 2.07, "stable_charges": [0, -1, -2], "transition_levels": [{"charges": "0/-1", "above_valence_band_eV": 1.73, "below_conduction_band_eV": 0.34}, {"charges": "-1/-2", "above_valence_band_eV": 1.98, "below_conduction_band_eV": 0.08}], "capture_of_a_carrier": {"check_of_the_relaxation_energy": {"method": "r²SCAN+rVV10 in VASP, on its own structures, corrected for each cell's size", "in_the_first_supercell_at_one_k_point_eV": 0.3, "in_108_atoms_with_four_k_points_eV": 0.27}, "charge_before": -1, "captures": "hole", "zero_phonon_line_eV": 1.73, "relaxation_energy_eV": 0.32, "mean_phonon_energy_meV": 34, "huang_rhys_factor": 9.4, "classical_barrier_to_nonradiative_capture_eV": 1.57, "emission_peak_if_radiative_eV": 1.41, "emission_width_at_300_K_eV": 0.32}}}}, "agreement": "The functionals r²SCAN+rVV10, HSE06 and DD-RSH-CAM agree that this defect can turn negative (an acceptor level), but not on its charges: in r²SCAN+rVV10 and DD-RSH-CAM it is stable at a charge of 0, −1 and −2; in HSE06 at 0 and −1. A level counts here however deep it is, and needn't dope the crystal. Of the levels that can be compared, (−1/−2) differs most: r²SCAN+rVV10 and DD-RSH-CAM put it 89% and 96% of the way up their gaps, and differ by 7% of the gap. These results aren't independent: the hybrids start from r²SCAN+rVV10's structures and spins, or from each other's, and try no other charge, and r²SCAN+rVV10 takes HSE06's band edges.", "formation_energy_from_the_elements_in_mid_gap": {"about": "The guest comes from its element at 0 K, and any atom that it replaces returns to its own, so no compound limits their chemical potentials. The Fermi level is in the middle of HSE06's gap, and each method has its own lowest charge there. The elements have r²SCAN's structures and magnetic orders in each method, but for weak moments and moves worth under 0.05 eV, and any change that r²SCAN found in a larger supercell is added in each. Unless it's noted otherwise, the r²SCAN and rev-vdW-DF2 values are VASP's, shifted by our DFT code's difference from it on single points in r²SCAN. The HSE06 value comes from the same code and supercells as its levels, with no dispersion forces. The rev-vdW-DF2 value comes from single points in VASP on r²SCAN's structures and spins, at each charge within 0.5 eV of the lowest in r²SCAN. HSE06's and rev-vdW-DF2's formation energies haven't been checked against measurements. HSE06's value rests on elemental Hf, and a hybrid is poorly suited to a metal with partly filled d bands.", "r²SCAN+rVV10": {"program": "VASP, shifted towards our DFT code", "charge": 0, "energy_eV": 4.36}, "HSE06": {"program": "our DFT code", "charge": 0, "energy_eV": 4.49, "by_charge_with_fermi_level_at_valence_band_top_eV": {"0": 4.49, "−1": 6.07}}, "rev-vdW-DF2": {"program": "VASP, shifted towards our DFT code", "charge": 0, "energy_eV": 4.07}, "agreement": {"on_the_sign": "they agree", "spread_eV": 0.42, "spread_as_percent_of_the_mean_size": 10}}, "explaining_quantities": {"about": "These are for the first supercell, and the charges that came out stable, except those whose energy is only an estimate. Each functional relaxes from the last one's structure, and stops once it's predicted to gain under 8 meV more (16 in r²SCAN, after its first step), so distances may be a few hundredths of an Å off its own minimum, or still the last one's. One k-point can split bonds that should be equal, by as much as 6% for a soft centre in a narrow gap, and so a splitting of that size doesn't show a real distortion. A guest's move off its site may be false too. Orbitals are Kohn–Sham ones at the supercell's one k-point, which misses the band edges, and count from that functional's own valence-band top with no correction for the cell's charge, so they aren't transition levels. The nearest atoms needn't all be bonded.", "host_band_edges_on_r²SCAN+rVV10's_structure_with_the_mean_potentials_aligned": {"r²SCAN+rVV10": {"valence_band_top_eV": 0.0, "conduction_band_bottom_eV": 1.35}, "HSE06": {"valence_band_top_eV": -0.3, "conduction_band_bottom_eV": 1.55}}, "host_static_permittivity_in_r²SCAN_principal_values": [5.4, 35.5, 35.5], "r²SCAN+rVV10": {"moments_and_shares": "within VASP's atomic spheres", "nearest_atoms_of_the_replaced_atom_Å": {"S": [2.54, 2.54, 2.54, 2.54, 2.54, 2.54]}, "by_charge": {"0": {"nearest_atoms_Å": {"S": [2.56, 2.56, 2.56, 2.56, 2.56, 2.56]}, "guest_off_its_site_Å": 0.01, "largest_move_of_a_host_atom_Å": 0.04, "the_cell's_moment_μB": 0, "highest_filled_orbital": {"eV": -0.19, "percent_on_the_guest": 0}, "lowest_empty_orbital": {"eV": 1.21, "percent_on_the_guest": 23}}, "-1": {"nearest_atoms_Å": {"S": [2.59, 2.59, 2.6, 2.6, 2.61, 2.61]}, "guest_off_its_site_Å": 0.0, "largest_move_of_a_host_atom_Å": 0.08, "the_cell's_moment_μB": 1, "moment_on_the_guest_μB": 0.19, "highest_filled_orbital": {"eV": 1.34, "percent_on_the_guest": 26}, "lowest_empty_orbital": {"eV": 1.48, "percent_on_the_guest": 0}}, "-2": {"nearest_atoms_Å": {"S": [2.61, 2.62, 2.63, 2.64, 2.64, 2.65]}, "guest_off_its_site_Å": 0.03, "largest_move_of_a_host_atom_Å": 0.12, "the_cell's_moment_μB": 0, "highest_filled_orbital": {"eV": 1.42, "percent_on_the_guest": 26}, "lowest_empty_orbital": {"eV": 1.45, "percent_on_the_guest": 1}}}}, "HSE06": {"moments_and_shares": "Hirshfeld's and Voronoi's, in our DFT code", "nearest_atoms_of_the_replaced_atom_Å": {"S": [2.54, 2.54, 2.54, 2.54, 2.54, 2.54]}, "by_charge": {"0": {"nearest_atoms_Å": {"S": [2.55, 2.55, 2.56, 2.56, 2.56, 2.56]}, "guest_off_its_site_Å": 0.0, "largest_move_of_a_host_atom_Å": 0.02, "the_cell's_moment_μB": 0, "highest_filled_orbital": {"eV": -0.2, "percent_on_the_guest": 0}, "lowest_empty_orbital": {"eV": 1.74, "percent_on_the_guest": 15}}, "-1": {"nearest_atoms_Å": {"S": [2.58, 2.58, 2.59, 2.59, 2.6, 2.6]}, "guest_off_its_site_Å": 0.0, "largest_move_of_a_host_atom_Å": 0.07, "the_cell's_moment_μB": 1, "moment_on_the_guest_μB": 0.19, "highest_filled_orbital": {"eV": 1.52, "percent_on_the_guest": 17}, "lowest_empty_orbital": {"eV": 2.01, "percent_on_the_guest": 0}}}}, "DD-RSH-CAM": {"moments_and_shares": "Hirshfeld's and Voronoi's, in our DFT code", "nearest_atoms_of_the_replaced_atom_Å": {"S": [2.54, 2.54, 2.54, 2.54, 2.54, 2.54]}, "by_charge": {"0": {"nearest_atoms_Å": {"S": [2.54, 2.54, 2.54, 2.55, 2.55, 2.55]}, "guest_off_its_site_Å": 0.0, "largest_move_of_a_host_atom_Å": 0.02, "the_cell's_moment_μB": 0, "highest_filled_orbital": {"eV": -0.22, "percent_on_the_guest": 0}, "lowest_empty_orbital": {"eV": 1.99, "percent_on_the_guest": 14}}, "-1": {"nearest_atoms_Å": {"S": [2.57, 2.57, 2.59, 2.59, 2.59, 2.59]}, "guest_off_its_site_Å": 0.0, "largest_move_of_a_host_atom_Å": 0.06, "the_cell's_moment_μB": 1, "moment_on_the_guest_μB": 0.18, "highest_filled_orbital": {"eV": 1.56, "percent_on_the_guest": 16}, "lowest_empty_orbital": {"eV": 2.22, "percent_on_the_guest": 0}}, "-2": {"nearest_atoms_Å": {"S": [2.61, 2.61, 2.63, 2.63, 2.64, 2.65]}, "guest_off_its_site_Å": 0.03, "largest_move_of_a_host_atom_Å": 0.12, "the_cell's_moment_μB": 0, "highest_filled_orbital": {"eV": 1.77, "percent_on_the_guest": 16}, "lowest_empty_orbital": {"eV": 2.13, "percent_on_the_guest": 2}}}}}, "structure": {"host": {"relaxed_in": "r²SCAN+rVV10", "relaxed_by": "our DFT code", "cell": {"a": 3.63, "c": 5.88}, "sites": [["Hf", "1a", 0, 0, 0], ["S", "2d", "1/3", "2/3", 0.2446]], "starting_structure": "a calculated one from the Materials Project"}, "defect_in_r²SCAN+rVV10": {"supercell_vectors_Å": [[10.891, 0.0, 0.0], [5.446, 9.432, 0.0], [0.0, 0.0, 11.76]], "the_16_nearest_atoms_from_the_guest_by_charge_Å": {"0": [["S", 0.0, 2.11, 1.45], ["S", 1.83, -1.06, 1.44], ["S", -1.83, 1.05, -1.45], ["S", 0.0, -2.11, -1.45], ["S", -1.83, -1.06, 1.46], ["S", 1.82, 1.05, -1.47], ["Hf", 1.82, 3.14, -0.02], ["Hf", -1.81, 3.14, 0.0], ["Hf", 3.63, 0.0, -0.02], ["Hf", -3.64, 0.0, 0.01], ["Hf", -1.82, -3.15, 0.01], ["Hf", 1.82, -3.15, -0.01], ["S", 3.62, 2.09, 1.43], ["S", -3.62, -2.09, -1.44], ["S", -3.63, 2.09, 1.44], ["S", 3.62, -2.1, -1.45]], "-1": [["S", -1.87, -1.07, 1.44], ["S", 1.87, 1.07, -1.44], ["S", 1.88, -1.07, 1.45], ["S", -1.88, 1.07, -1.45], ["S", 0.01, 2.17, 1.45], ["S", -0.01, -2.17, -1.45], ["Hf", -1.81, 3.12, 0.0], ["Hf", 1.81, -3.12, 0.0], ["Hf", 1.83, 3.15, 0.0], ["Hf", -1.83, -3.15, 0.0], ["Hf", 3.65, 0.01, 0.0], ["Hf", -3.65, 0.0, 0.0], ["S", 0.0, -4.19, 1.44], ["S", 0.0, 4.19, -1.44], ["S", -3.64, 2.09, 1.44], ["S", 3.64, -2.09, -1.45]], "-2": [["S", -1.91, -1.09, 1.41], ["S", 1.9, 1.09, -1.44], ["S", 1.93, -1.08, 1.43], ["S", -1.92, 1.08, -1.46], ["S", 0.02, 2.22, 1.44], ["S", -0.02, -2.21, -1.47], ["Hf", -1.81, 3.12, -0.02], ["Hf", 1.81, -3.12, -0.03], ["Hf", 1.83, 3.15, -0.01], ["Hf", -1.84, -3.15, -0.03], ["Hf", 3.66, 0.01, -0.02], ["Hf", -3.66, -0.01, -0.03], ["S", -0.01, -4.2, 1.41], ["S", -3.65, 2.09, 1.42], ["S", 0.01, 4.2, -1.46], ["S", 3.65, -2.09, -1.46]]}}}, "notes": {"on all the methods": ["Charges from +2 to −2 were calculated, in a supercell of 54 atoms whose images lie 10.9 Å apart. There, at one mean-value k-point, away from Γ, VASP relaxed 32 defect structures with PBEsol, and then, with r²SCAN+rVV10, the best at each charge that the defect held. A relaxation stops, often at its first step in the second functional, once it is predicted to gain under 4 meV more in the first or 8 meV in the second (16 after its first step), and that gain is counted. One that runs out of steps may have up to 50 meV left. The size correction (after Kumagai and Oba) uses a static permittivity of 5 to 36 by axis. Of the structures in PBEsol, 12 began from random distortions, at charges of 0, −1 and −2. Where PBEsol left other forms near the best there, the lowest few were relaxed in r²SCAN+rVV10 too. That stage found no clearly lower state that is counted.", "An electron that might trap itself beside it wasn't sought.", "Only the nearest neighbours are listed, so longer bonds may be left out.", "Every value leaves out spin–orbit coupling, which in r²SCAN+rVV10 hardly changes the host's gap.", "The host was relaxed with its symmetry kept. On a coarser k-mesh that both codes took, VASP's gap with the supercell's PAW files differs from our DFT code's in HSE06 by −0.019 eV (−1.0%), and in DD-RSH-CAM by −0.070 eV (−3.4%). The conduction-band bottom is set by our DFT code's gap, so depths below it from VASP's cells would change by as much against VASP's own.", "DD-RSH-CAM's share of exact exchange comes from the electronic permittivity in r²SCAN, and wasn't made self-consistent. Fitted to the screening in the random-phase approximation on r²SCAN's bands, its inverse range is 1.31 Å⁻¹.", "The search can still miss a lower structure. In 91 settled defects of a random sample, twelve further random starting structures at each charge that they held lowered the least energy at some Fermi level by over 0.1 eV in 11, in r²SCAN's first supercell. The median of those falls was 0.4 eV (17% of the gap), and the largest 1.9 eV. Counting unstable charges too, 27 of 424 states fell by over 0.1 eV. This record's values include no such further random structures.", "To scale any error here, 0.1 eV is 5.4% of this crystal's gap in HSE06. The tests and other runs of ours that the methods' notes cite mostly used earlier builds of the programs."], "on r²SCAN+rVV10": ["Aligned by the mean electrostatic potential, HSE06's valence-band top lies 0.30 eV below r²SCAN+rVV10's, and its conduction-band bottom 0.20 eV above r²SCAN+rVV10's, whose gap is 1.35 eV with the supercell's settings. Unless it is said below, a deep level stays put while those edges move, so its depth changes by that edge's shift.", "With r²SCAN+rVV10, VASP also relaxed the states that are stable or nearly so in a larger supercell, of 108 atoms whose images lie 13.9 Å apart, and corrected them likewise. That changed their energies by 0.00 eV at 0, −0.07 eV at −1 and −0.14 eV at −2. In that cell they and the perfect crystal were last relaxed with four k-points in place of one, which by itself changed their energies by up to 0.03 eV. The results include those changes, while the structures and the relaxation that follows a capture are the first cell's. Any other charge takes the change of the nearest one that was repeated. Counting from the valence-band top, the first cell alone gave (0/−1) at 1.58 eV; (−1/−2) at 1.71 eV.", "At a charge of 0, it has 6 S at 2.56 Å, where Hf had 6 S at 2.54 Å. At a charge of −1, with one unpaired electron, it has 6 S at 2.60 Å, where Hf had 6 S at 2.54 Å. At a charge of −2, it has 6 S at 2.61 to 2.65 Å, where Hf had 6 S at 2.54 Å.", "At a charge of −1 the defect can capture a hole from the valence-band top, which frees 1.51 eV. The atoms then move, by 1.3 amu^½ Å in mass-weighted distance, and give 0.30 eV to phonons, so the emission peaks at 1.21 eV. Of that relaxation, 0.21 eV is the correction for the cell's size, mostly for the ions' polarisation beyond it. The motion and its forces are only those within the cell. By the forces that set off that motion, the phonons' mean energy is 34 meV, and so the Huang–Rhys factor is 8.8. That makes the band 0.24 eV wide at half its height in the cold, and 0.31 eV at 300 K. The two states' parabolas cross 1.2 eV up, which is the classical barrier to capture without light. Any error in HSE06's gap passes into these energies. Stiff modes rule the phonons' mean energy, so the Huang–Rhys factor is a lower bound. In our tests of an earlier version of this method in GaN, emission peaks were 0.15 to 0.9 eV too low, or 4 to 26% of its gap.", "That near the conduction-band bottom, and at so high a charge, (−1/−2) may not lie in the gap at all, given the error of the correction for the cell's size.", "With the Fermi level at the valence-band top, the formation energy is 1.52 eV at a charge of +2. By these runs that charge is never stable, and in a larger cell the defect may not keep it.", "With the Fermi level less than 0.03 eV below the conduction-band bottom its energy is below zero, so it would form until it had pushed the Fermi level back.", "The charge −1 is stable by only 0.06 eV, which is within this method's error, so it may not be stable at all.", "The chemical potentials rest on energies at 0 K in r²SCAN+rVV10, by our DFT code, of the elements, the host and any competing phases, each relaxed within its symmetry and searched for lower magnetic states in small cells. Those phases were picked from lists of known and predicted crystals by earlier calculations and learned potentials' estimates, so one may have been missed. Unmeasured cells that seem to be only the host with a little of the guest weren't counted.", "The formation energy depends only on the difference between the two chemical potentials, and other pairs may give the same."], "on HSE06": ["Our DFT code then relaxed the perfect cell and four of the defect's structures in HSE06, on the same lattice but without dispersion forces. The perfect cell's atoms moved by up to 0.01 Å, which gained 0.01 eV, and the defect's structures were given the same moves beforehand. The valence-band top and the gap of 1.86 eV are HSE06's by our DFT code for the crystal's own cell, whose atoms were relaxed likewise, but on a k-mesh and with its symmetry kept. That widened the gap by 0.01 eV.", "At each structure's end our DFT code searched for a lower electronic state, with the net spin free. The atoms were held in that search, so it can miss a state that is lower only once they have moved. For the states that count it found none more than 0.03 eV lower.", "With r²SCAN+rVV10, VASP also relaxed the states that are stable or nearly so in a larger supercell, of 108 atoms whose images lie 13.9 Å apart, and corrected them likewise. That changed their energies by 0.00 eV at 0, −0.07 eV at −1 and −0.14 eV at −2. In that cell they and the perfect crystal were last relaxed with four k-points in place of one, which by itself changed their energies by up to 0.03 eV. HSE06 wasn't run in that cell, and its energies at those charges are given the same changes. Any other charge takes the change of the nearest one that was repeated.", "As the Fermi level rises through the gap, the defect's charge goes from 0 to −1. (0/−1) lies 1.59 eV above the valence-band top and 0.28 eV below the conduction-band bottom. No positive state was found to be stable in the gap (though the crossing (+2/0) lies only 0.42 eV inside the valence band).", "Counting from the valence-band top, the study from r²SCAN+rVV10's energies, in HSE06's gap of 1.85 eV on r²SCAN's structure, has (0/−1) at 1.51 eV; (−1/−2) at 1.63 eV.", "At a charge of 0, it has 6 S at 2.56 Å, where Hf had 6 S at 2.55 Å. At a charge of −1, with one unpaired electron and 36% of the atoms' spin on one Sn and two Hf, it has 6 S at 2.59 Å, where Hf had 6 S at 2.55 Å.", "The defect's own relaxation in HSE06 gained 0.03 eV at +2, 0.02 eV at 0, 0.03 eV at −1 and 0.03 eV at −2.", "At a charge of −1 the defect can capture a hole from the valence-band top, which frees 1.59 eV. The atoms then move, by 1.3 amu^½ Å in mass-weighted distance, and give 0.33 eV to phonons, so the emission peaks at 1.26 eV. Of that relaxation, 0.21 eV is the correction for the cell's size, mostly for the ions' polarisation beyond it. The motion and its forces are only those within the cell. By the forces that set off that motion, the phonons' mean energy is 35 meV, and so the Huang–Rhys factor is 9.4. That makes the band 0.25 eV wide at half its height in the cold, and 0.33 eV at 300 K. The two states' parabolas cross 1.2 eV up, which is the classical barrier to capture without light. Any error in HSE06's gap passes into these energies. Stiff modes rule the phonons' mean energy, so the Huang–Rhys factor is a lower bound. This hybrid's light, as it's calculated here, wasn't checked against measurement."], "on DD-RSH-CAM": ["Our DFT code then relaxed the perfect cell and four of the defect's structures in DD-RSH-CAM, on the same lattice but without dispersion forces. The perfect cell's atoms moved by up to 0.01 Å, which gained 0.02 eV, and the defect's structures were given the same moves beforehand. The valence-band top and the gap of 2.07 eV are DD-RSH-CAM's by our DFT code for the crystal's own cell, whose atoms were relaxed likewise, but on a k-mesh and with its symmetry kept. That hardly changed the gap. DD-RSH-CAM's share of exact exchange falls from 100% at short range to 13% at long range, which is the inverse of the crystal's electronic permittivity, and is half way between at 0.4 Å. Where a band edge is made of d levels whose shell isn't full, DD-RSH-CAM's gap can be far too wide: by 1 to 3 eV in the monoxides from MnO to NiO (Liu et al., 2020, J. Phys.: Condens. Matter 32, 015502). In our tests it is 0.7 eV too wide in TiO₂, whose shell is empty, and in LiCoO₂, whose cobalt has no moment, it is 6.5 eV where HSE06 gives 4.2.", "At each structure's end our DFT code searched for a lower electronic state, with the net spin free. The atoms were held in that search, so it can miss a state that is lower only once they have moved. For the states that count it found none more than 0.03 eV lower.", "With r²SCAN+rVV10, VASP also relaxed the states that are stable or nearly so in a larger supercell, of 108 atoms whose images lie 13.9 Å apart, and corrected them likewise. That changed their energies by 0.00 eV at 0, −0.07 eV at −1 and −0.14 eV at −2. In that cell they and the perfect crystal were last relaxed with four k-points in place of one, which by itself changed their energies by up to 0.03 eV. DD-RSH-CAM wasn't run in that cell, and its energies at those charges are given the same changes. Any other charge takes the change of the nearest one that was repeated.", "As the Fermi level rises through the gap, the defect's charge goes from 0 to −1, then −2. (0/−1) lies 1.73 eV above the valence-band top and 0.34 eV below the conduction-band bottom. (−1/−2) lies 1.98 eV above the valence-band top and 0.08 eV below the conduction-band bottom. No positive state was found to be stable in the gap (though the crossing (+2/0) lies only 0.31 eV inside the valence band).", "Counting from the valence-band top, the study from r²SCAN+rVV10's energies, in HSE06's gap of 1.9 eV, has (0/−1) at 1.51 eV; (−1/−2) at 1.63 eV. That puts (0/−1) 0.35 eV and (−1/−2) 0.22 eV below HSE06's conduction-band bottom.", "At a charge of 0, it has 6 S at 2.55 Å, where Hf had 6 S at 2.55 Å. At a charge of −1, with one unpaired electron and 51% of the atoms' spin on one Sn and four Hf, it has 6 S at 2.58 Å, where Hf had 6 S at 2.55 Å. At a charge of −2, it has 6 S at 2.61 to 2.65 Å, where Hf had 6 S at 2.55 Å.", "At a charge of +2 it can rearrange, but the best such structure that was found misses being stable by 0.61 eV where it comes nearest: it has 4 S at 2.38 to 2.45 Å, where Hf had 6 S at 2.55 Å (of which 2 S are now 3.23 to 3.43 Å away), and lies 1.0 Å off the site, and one S atom has moved 1.4 Å towards the defect's site, and two S have formed a bond of 2.08 Å.", "The defect's own relaxation in DD-RSH-CAM gained 0.02 eV at +2, 0.02 eV at 0, 0.02 eV at −1 and 0.02 eV at −2.", "At a charge of −1 the defect can capture a hole from the valence-band top, which frees 1.73 eV. The atoms then move, by 1.4 amu^½ Å in mass-weighted distance, and give 0.32 eV to phonons, so the emission peaks at 1.41 eV. Of that relaxation, 0.21 eV is the correction for the cell's size, mostly for the ions' polarisation beyond it. The motion and its forces are only those within the cell. By the forces that set off that motion, the phonons' mean energy is 34 meV, and so the Huang–Rhys factor is 9.4. That makes the band 0.24 eV wide at half its height in the cold, and 0.32 eV at 300 K. The two states' parabolas cross 1.6 eV up, which is the classical barrier to capture without light. Any error in DD-RSH-CAM's gap passes into these energies. Stiff modes rule the phonons' mean energy, so the Huang–Rhys factor is a lower bound. This hybrid's light, as it's calculated here, wasn't checked against measurement.", "That near the conduction-band bottom, and at so high a charge, (−1/−2) may not lie in the gap at all, given the error of the correction for the cell's size."]}, "run_times": ["HSE06 single point, with a search for lower states, in our DFT code, 2 runs (54 atoms): 147 to 207 s each on 8 vCPUs (AMD EPYC, Intel Xeon).", "HSE06 relaxation, with a search for lower states, in our DFT code, 5 runs (54 atoms): 173 to 1,836 s each on 8 vCPUs (AMD EPYC, Intel Xeon).", "HSE06 band edges of the host in our DFT code (3 atoms): 7 s on 16 vCPUs (AMD EPYC).", "HSE06 relaxation of the host's own cell in our DFT code (3 atoms): 13 s on 8 vCPUs (Intel Xeon).", "HSE06 band edges of the host in our DFT code (3 atoms): 11 s on 8 vCPUs (AMD EPYC).", "DD-RSH-CAM single point, with a search for lower states, in our DFT code, 2 runs (54 atoms): 204 to 289 s each on 8 vCPUs (AMD EPYC, Intel Xeon).", "DD-RSH-CAM relaxation, with a search for lower states, in our DFT code, 5 runs (54 atoms): 166 to 2,331 s each on 8 vCPUs (AMD EPYC, Intel Xeon).", "DD-RSH-CAM band edges of the host in our DFT code (3 atoms): 7 s on 16 vCPUs (AMD EPYC).", "DD-RSH-CAM relaxation of the host's own cell in our DFT code (3 atoms): 11 s on 8 vCPUs (AMD EPYC).", "DD-RSH-CAM band edges of the host in our DFT code (3 atoms): 16 s on 8 vCPUs (Intel Xeon).", "HSE06 single point of a reference in our DFT code, 2 runs (2 atoms): 12 to 21 s each on 8 vCPUs (AMD EPYC).", "r²SCAN+rVV10 single point, with a search for lower states, in our DFT code, 4 runs (54 atoms): 64 to 132 s each on 8 vCPUs (AMD EPYC, Intel Xeon).", "r²SCAN+rVV10 single point of a reference in our DFT code, 2 runs (2 atoms): 3 to 22 s each on 8 vCPUs (AMD EPYC, Intel Xeon).", "G₀W₀ of the host in our DFT code (3 atoms): 8 s on 16 vCPUs (AMD EPYC).", "G₀W₀ of a doped supercell in our DFT code (54 atoms): 76 s on 16 vCPUs (AMD EPYC)."]}